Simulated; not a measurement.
{"formula": "YRhGa2", "space_group": "Cmcm", "property": "orbital make-up of the electronic states", "method": {"name": "r²SCAN, with Löwdin's projections of the states", "program": "our DFT code", "known_error": "In our tests on 61 crystals, our DFT code and VASP agreed within 0.05 eV on a centre and 1 point on a share nine times in ten, but another choice of orbitals often changes a share by 10 to 60% of itself, and typically moves a centre by 0.1 eV, or by 0.3 for an early metal's d and 0.7 for a metal's p."}, "notes": ["Our DFT code projects the states on free atoms' orbitals, made orthogonal by Löwdin's method, and our own script averages over energy, so counts and shares are approximate.", "A shell's centre is the mean energy of the middle 80% of its filled states, over all its element's atoms, and its marks are the means around their 10% and 90% points. Its count includes its share of the bonds, so a formally empty shell has one too.", "Energies are from the Fermi level, and states are counted down to −12 eV, or −17 for Y 4d, Ga 4s and Ga 4p. A shell may have gaps between its marks, so its centre is a mean and needn't be a level. Weight in a distant band can pull a mark far out, and the centre too.", "Densities of states are of both spins, and are converged to about 5%, except beside narrow peaks and in dips. Those at the Fermi level are averaged over about 0.1 eV, so beside a steep edge they take in its tail.", "The rest of the states lies in shells that aren't named, such as most elements' outer s, or in no orbital, as between the atoms. Most metals' empty p shells aren't projected on, so their neighbours' counts and shares take in part of that weight.", "The d shell of Y is wide enough to take in part of the neighbours' states, so its weight in the filled states and at the Fermi level can be too high."], "structure": {"cell": {"a": 4.31, "b": 10.047, "c": 6.677}, "sites": [["Y", "4c", 0, 0.0803, 0.25], ["Rh", "4c", 0, 0.7967, 0.25], ["Ga", "8f", 0, 0.3636, 0.0558]], "relaxed_in": "r²SCAN", "starting_structure": "a calculated one from the Alexandria database"}, "values": {"filled_shells": {"Y 4d": {"electrons_per_atom": 2.0, "centre_eV": -2.58, "lower_mark_eV": -6.8, "upper_mark_eV": -0.3}, "Rh 4d": {"electrons_per_atom": 8.4, "centre_eV": -2.5, "lower_mark_eV": -4.2, "upper_mark_eV": -1.1}, "Ga 4s": {"electrons_per_atom": 1.1, "centre_eV": -6.74, "lower_mark_eV": -8.8, "upper_mark_eV": -2.6}, "Ga 4p": {"electrons_per_atom": 2.2, "centre_eV": -2.89, "lower_mark_eV": -6.9, "upper_mark_eV": -0.5}}, "states_at_the_fermi_level_per_eV_per_atom": 0.64, "mean_states_per_eV_per_atom_in_ranges_from_the_fermi_level": {"−1.5 to 0 eV": 0.62, "−0.3 to 0 eV": 0.64, "0 to 0.3 eV": 0.57, "0 to 1.5 eV": 0.32}, "shares_at_the_fermi_level_percent": {"Ga 4p": 37, "Y 4d": 32, "Rh 4d": 21, "Ga 4s": 4, "the rest": 6}, "states_at_the_fermi_level_per_eV_per_atom_of_its_element": {"Y 4d": 0.82, "Rh 4d": 0.54, "Ga 4s": 0.05, "Ga 4p": 0.48}}, "ground_state": {"method": "r²SCAN", "program": "our DFT code", "energy_above_hull_meV_per_atom": 22, "magnetic_order": "none"}, "notes_on_the_results": {"notes": ["Within 1.5 eV of the Fermi level the density of states, per eV and atom and averaged over about 0.1 eV, is highest (0.71) at −0.75 eV. Within 1.5 eV of the Fermi level it is lowest (0.14) at +1.20 eV."]}, "run_times": {"this_property": ["Our DFT code, r²SCAN single point with density of states (8 atoms, 486 k-points, 2,890-point k-mesh for the density of states): 26 s on 16 vCPUs (AMD EPYC)."]}}